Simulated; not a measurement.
{"formula": "Sr6CaHf(BO3)6", "space_group": "R-3", "property": "point defect", "of": {"defect": "La on Ca's site"}, "method": {"name": "HSE06 supercell at one k-point, with the atoms held where r²SCAN left them after a search in PBEsol, and corrected for its size", "program": "VASP 6.6.1, with our DFT code for the band gap and the permittivities, and pydefect 0.10.1 for the correction"}, "notes": ["Charges from +1 to −1 were calculated, in a supercell of 128 atoms whose images lie 12.3 Å apart. There, at one mean-value k-point, away from Γ, VASP relaxed ten defect structures with PBEsol, and then, with r²SCAN, the best at each charge that the defect held. A relaxation stops, often at its first step in the second functional, once it is predicted to gain under 4 meV more in the first or 8 meV in the second, and that gain is counted. One that runs out of steps may have up to 50 meV left. The size correction (after Kumagai and Oba) uses a static permittivity of 11.5 to 11.7 by axis.", "Where La has a partly filled d or f shell, its levels are less sure, since its structures and spins come from semilocal functionals, and a hybrid too can misplace such a shell.", "This La has its usual valence at a charge of +1, so at −1 the last electrons may be trapped on the host's atoms beside it. Only the nearest neighbours are listed, so longer bonds may be left out.", "The remaining notes are on the crystal's structure and ground state.", "The gap in r²SCAN is typically 20 to 30% too narrow, by our tests."], "caution": "Some of these results are doubtful; see the notes after them.", "structure": {"cell": {"a": 12.291, "c": 9.325}, "sites": [["Sr", "18f", 0.0362, 0.4666, 0.3128], ["Ca", "3a", 0, 0, 0], ["Hf", "3b", 0, 0, 0.5], ["B", "18f", 0.0597, 0.1961, 0.2376], ["O", "18f", 0.0068, 0.2641, 0.1906], ["O", "18f", 0.0345, 0.8669, 0.1538], ["O", "18f", 0.0437, 0.1587, 0.3825]], "relaxed_in": "r²SCAN", "starting_structure": "a calculated one from the Materials Cloud three-dimensional crystals database, as copied in the data set Massive Atomic Diversity"}, "values": {"host_band_gap_eV": 6.46, "stable_charges": null, "transition_levels": [{"charges": "+1/-1", "above_valence_band_eV": null, "below_conduction_band_eV": null}]}, "ground_state": {"method": "r²SCAN", "program": "our DFT code", "energy_above_hull_meV_per_atom": 0, "magnetic_order": "none"}, "notes_on_the_results": {"notes": ["VASP then ran HSE06 on three of the defect's structures and on the perfect cell, with the atoms held. Those are the states that were stable in r²SCAN or might become so, with any other spin that lay lowest in PBEsol but that neither of the two could hold, and the hybrid hasn't tested any other charge. The valence-band top is the perfect cell's highest level, moved by r²SCAN's step from its k-point to the true top, and the gap of 6.5 eV is HSE06's by our DFT code. These values leave out spin–orbit coupling, which narrows the ground state's gap by 0.03 eV.", "The study in r²SCAN has these doubts. At a charge of 0 the electron settles on La, whose empty 4f levels r²SCAN puts too low, so that charge's energy and levels aren't settled. Whether a charge more negative than 0 is stable isn't known, since that turns on an energy that this method can't give. The hybrid ran only on its structures, so a level beside a charge of 0 isn't settled here either.", "As the Fermi level rises through the gap, the defect's charge seems to go from +1 to −1. (+1/−1) isn't settled: at a charge of 0, the study in r²SCAN, with self-interaction taken out, traps its electron, and the hybrid binds it less than that study does, and by under 0.6 eV if at all, on a structure from that study. Whatever that state's energy, the charges +1 and −1 cross 5.66 eV above the valence-band top and 0.80 eV below the conduction-band bottom, so the donor level is at least that deep. The charge of −1 may not be stable at all, since the state at a charge of 0 may lie lower.", "Counting from the valence-band top, the study from r²SCAN's energies, in the same gap, has (+1/0) at 4.91 eV; (0/−1) unsettled at 6.34 eV. That study's energy at a charge of 0 isn't plain r²SCAN's, whose self-interaction tends to spread a carrier. The trapped electron's energy is taken from its orbital, as calculated in the same structure without that carrier. Not all of that study's levels are settled.", "At a charge of +1, it has 6 O at 2.41 Å, where Ca had 6 O at 2.37 Å. At a charge of −1, it has 6 O at 2.31 to 2.55 Å, where Ca had 6 O at 2.37 Å, and lies 0.3 Å off the site.", "With self-interaction taken out, the study in r²SCAN traps an electron 1.55 eV from the conduction-band bottom, at a charge of 0. Methods can differ by half an eV or more on such a carrier, even on one structure.", "These further numbers aren't settled. A state at a charge of 0 isn't counted, since a carrier is bound less than in r²SCAN with its self-interaction taken out. If it is counted, then by HSE06's own states, at +1, 0 and −1, the metastable (+1/0) lies 0.00 eV below the conduction-band bottom.", "HSE06 often makes so wide a gap too narrow, by a few tenths of an eV or, in the widest, by over 2 eV, so levels may lie further from one edge or both than is given, and one just inside the true gap may be missed."], "on_the_method": {"known_error": "Twenty donors' levels were 0.13 eV from measured ones on average, but the eight deeper than 0.1 eV were 0.3 off and the worst 1.2."}}, "run_times": {"this_property": ["Our DFT code, HSE06 single point with band energies (32 atoms, 3×3×3 k-mesh, bands at 1 k-point): 1.8 min on 16 vCPUs (AMD EPYC).", "Our DFT code, r²SCAN single point with band energies (32 atoms, 54 k-points, bands at 4 k-points): 8 s on 16 vCPUs (AMD EPYC).", "Our DFT code, r²SCAN DFPT Γ-point phonons, permittivity and Born charges with their ground state (32 atoms, 3×3×3 k-mesh, further k-points of its own for the field's response): 65 s on 16 vCPUs (AMD EPYC).", "pydefect, finite-size charge corrections, 17 runs: 2 to 6 s each on 4 vCPUs, summing to 45 s.", "Its runs, timed or not, include those on the perfect crystal, and the semilocal search for the defect's structures."]}}